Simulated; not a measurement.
{"formula": "CaCoF4", "space_group": "I4_1/a", "property": "phonon spectrum", "method": {"name": "harmonic phonons by finite displacements in r²SCAN+U", "program": "Our DFT code for the forces and phonopy 4.13 for the interpolation, with our own scripts for the force constants and sums", "known_error": "In our tests of r²SCAN, 11 of 136 crystals with a measured structure had an imaginary mode, and in 7 crystals whose lowest mode was at 20i to 73i cm⁻¹, VASP's lay within 9 cm⁻¹ of it."}, "notes": ["The force constants are from frozen waves at 4 distinct wavevectors, on a superlattice that is at least 10 Å across.", "The LO–TO splitting is from Born charges and ε∞ found by perturbation theory in our DFT code with PBEsol+U, on the crystal as relaxed in PBEsol+U, with a U of 3.32 eV on Co, so the longitudinal modes and the highest frequency are less sure than the rest.", "The optical frequencies at Γ are without the shift of the longitudinal modes.", "The zone's boundary is listed only where a wave doubles the cell.", "The dispersion's lines are in the reciprocal axes of the conventional cell, and run from Γ up to the wave that doubles the primitive cell. A point with * is interpolated, which is least sure for the lowest branches, and can make a real mode imaginary. At ζ = 0 the longitudinal modes have their shift for that direction.", "A negative frequency is an imaginary one.", "Wavevectors q are in the reciprocal axes of the conventional cell.", "The remaining notes are on the crystal's structure and ground state.", "In our tests on five chlorides and bromides, the gap in r²SCAN with a U was up to 1.5 eV too narrow. We have tested no fluoride, whose gap may be several eV too narrow.", "r²SCAN+U can choose the wrong magnetic order, or give one to a crystal that really has none."], "caution": "Some of these results are doubtful; see the notes after them.", "structure": {"origin_choice": 2, "cell": {"a": 5.26, "c": 10.854}, "sites": [["Ca", "4a", 0, 0.25, 0.125], ["Co", "4b", 0, 0.25, 0.625], ["F", "16f", 0.1942, 0.001, 0.2787]], "relaxed_in": "r²SCAN+U (U = 2.3 eV on Co)", "starting_structure": "a calculated one from the Alexandria database"}, "values": {"has_imaginary_modes": true, "most_imaginary_frequency_cm-1": -42, "most_imaginary_at": "q = (0, 0, 1)", "highest_frequency_cm-1": 515, "optical_frequencies_at_gamma_cm-1": [55, 61, 65, 65, 138, 139, 139, 171, 204, 206, 206, 209, 211, 232, 232, 263, 263, 286, 287, 287, 316, 318, 318, 332, 376, 403, 403, 403, 433, 444, 444, 455, 458], "highest_longitudinal_frequency_at_gamma_cm-1": 515, "frequencies_at_zone_boundary_cm-1": {"q = (0, 0, 1)": [-42, -42, 62, 62, 63, 63, 126, 126, 163, 163, 174, 174, 193, 193, 203, 203, 219, 219, 273, 273, 279, 279, 304, 304, 331, 331, 379, 379, 405, 405, 445, 445, 455, 455, 473, 473], "q = (1/2, 0, 1/2)": [-39, 53, 77, 90, 112, 120, 137, 138, 140, 160, 170, 180, 191, 195, 215, 235, 247, 248, 257, 265, 273, 277, 298, 309, 318, 326, 344, 360, 392, 407, 416, 435, 450, 471, 478, 493], "q = (1/2, 1/2, 0)": [72, 72, 100, 100, 120, 120, 130, 130, 148, 148, 162, 162, 188, 188, 213, 213, 270, 270, 278, 278, 295, 295, 310, 310, 321, 321, 335, 335, 405, 405, 406, 406, 459, 459, 475, 475]}, "dispersion_cm-1": {"(ζ, 0, 0)": {"ζ = 0": [0, 0, 0, 55, 61, 65, 112, 138, 139, 139, 171, 204, 206, 206, 209, 211, 232, 234, 263, 263, 286, 287, 316, 318, 318, 331, 332, 376, 403, 403, 433, 444, 444, 455, 458, 515], "ζ = 1/2*": [-41, 47, 69, 78, 116, 131, 138, 140, 147, 150, 166, 170, 191, 208, 221, 238, 239, 248, 259, 264, 266, 286, 292, 304, 326, 330, 333, 365, 391, 408, 417, 435, 450, 469, 474, 498], "ζ = 1": [-42, -42, 62, 62, 63, 63, 126, 126, 163, 163, 174, 174, 193, 193, 203, 203, 219, 219, 273, 273, 279, 279, 304, 304, 331, 331, 379, 379, 405, 405, 445, 445, 455, 455, 473, 473]}, "(ζ, ζ, 0)": {"ζ = 0": [0, 0, 0, 55, 61, 65, 112, 138, 139, 139, 171, 204, 206, 206, 209, 211, 232, 234, 263, 263, 286, 287, 316, 318, 318, 331, 332, 376, 403, 403, 433, 444, 444, 455, 458, 515], "ζ = 1/24*": [-5, 8, 17, 60, 61, 66, 112, 138, 139, 139, 171, 203, 205, 207, 208, 212, 234, 235, 262, 265, 286, 287, 315, 317, 318, 329, 332, 376, 403, 403, 433, 443, 444, 457, 458, 514], "ζ = 1/4*": [44, 54, 73, 78, 95, 113, 128, 130, 139, 169, 173, 174, 178, 205, 218, 224, 227, 250, 264, 290, 292, 293, 305, 308, 312, 317, 330, 363, 403, 405, 424, 424, 445, 462, 469, 503], "ζ = 1/2": [72, 72, 100, 100, 120, 120, 130, 130, 148, 148, 162, 162, 188, 188, 213, 213, 270, 270, 278, 278, 295, 295, 310, 310, 321, 321, 335, 335, 405, 405, 406, 406, 459, 459, 475, 475]}, "(0, 0, ζ)": {"ζ = 0": [0, 0, 0, 55, 65, 65, 97, 138, 139, 139, 171, 204, 206, 206, 211, 223, 232, 232, 263, 263, 286, 287, 287, 318, 318, 332, 376, 386, 403, 403, 433, 444, 444, 455, 458, 486], "ζ = 1/2*": [13, 13, 53, 53, 59, 60, 110, 136, 136, 166, 172, 185, 185, 204, 216, 216, 217, 224, 264, 274, 274, 297, 297, 314, 325, 325, 377, 383, 404, 404, 443, 445, 445, 458, 461, 483], "ζ = 1": [-42, -42, 62, 62, 63, 63, 126, 126, 163, 163, 174, 174, 193, 193, 203, 203, 219, 219, 273, 273, 279, 279, 304, 304, 331, 331, 379, 379, 405, 405, 445, 445, 455, 455, 473, 473]}}, "density_of_states": {"bin_width_cm-1": 40, "percent_of_modes": [1, 7, 8, 10, 11, 9, 10, 12, 7, 4, 9, 9, 2], "percent_imaginary": 1.1}, "mean_frequency_cm-1": null, "zero_point_energy_meV_per_atom": null, "vibrational_entropy_J_per_K_mol_atoms": null, "isochoric_heat_capacity_J_per_K_mol_atoms": null}, "ground_state": {"method": "r²SCAN+U", "program": "our DFT code", "energy_above_hull_meV_per_atom": 25, "magnetic_order": "antiferromagnetic"}, "notes_on_the_results": {"notes": ["There are imaginary modes at 2 of the 4 wavevectors that were calculated. The lowest calculated mode is 42i cm⁻¹ at the zone-boundary point q = (0, 0, 1). It has 76% of its kinetic energy on F and 18% on Co. F moves furthest. So the crystal would distort at 0 K, unless zero-point motion prevents it. Heat can make such a structure stable, which harmonic phonons can't show.", "The sums over the modes don't count as values, since they need every mode to be real. With every imaginary mode, which is 1.1% of all, taken as a real one of the same size, the sums over the zone give a mean frequency of 258 cm⁻¹, a zero-point energy of 47.9 meV per atom, and at 298 K an entropy of 25.6 and a heat capacity of 21.5 J/(K·mol of atoms).", "The forces are those of its calculated antiferromagnetic order at 0 K."]}, "run_times": {"this_property": ["Our DFT code, r²SCAN+U single point (12 atoms, 128 k-points, spin-polarised): 25 s on 4 vCPUs (AMD EPYC).", "Our DFT code, r²SCAN+U single point, 42 runs (spin-polarised): from 17 s (12 atoms, 128 k-points) to 45 s (24 atoms, 64 k-points) on 16 vCPUs, summing to 22 min.", "Our DFT code, PBEsol+U single point, 5 runs (12 atoms, spin-polarised): from 8 s (32 k-points, light settings) to 27 s (245 k-points) on 4 vCPUs (AMD EPYC), summing to 65 s.", "Our DFT code, PBEsol+U search for the lowest filling of the orbitals, 2 runs (12 atoms, 16 k-points, spin-polarised, light settings): 6 s each on 4 vCPUs (AMD EPYC).", "Our DFT code, PBEsol+U relaxation (12 atoms, 75 k-points, spin-polarised, 5 steps): 19 s on 4 vCPUs (AMD EPYC).", "Our DFT code, PBEsol+U single point with band energies (12 atoms, 245 k-points, bands at 82 k-points, spin-polarised): 16 s on 16 vCPUs (AMD EPYC).", "Our DFT code, PBEsol+U single point with band energies (12 atoms, 245 k-points, bands at 45 k-points, spin-polarised): 29 s on 4 vCPUs (Intel Xeon).", "Our DFT code, PBEsol+U DFPT permittivity and Born charges with their ground state (12 atoms, 75 k-points, further k-points of its own for the field's response, spin-polarised): 21 s on 16 vCPUs (AMD EPYC).", "phonopy, phonon spectrum and thermal properties from given force constants (12 atoms): 6 s on 4 vCPUs (AMD EPYC).", "phonopy, phonon density of states from given force constants (12 atoms): 3 s on 4 vCPUs (AMD EPYC).", "phonopy, phonon dispersion from given force constants (12 atoms): 2 s on 4 vCPUs (AMD EPYC).", "Together these used 6.1 vCPU-hours."]}}